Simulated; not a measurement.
{"formula": "Cu6Sn5", "space_group": "C2/c", "property": "dilute substitutional solute", "of": {"solute": "Mn"}, "method": {"name": "r²SCAN supercell, relaxed in a fixed cell and corrected for its strain", "program": "dft", "known_error": "In pure non-magnetic metals, plain r²SCAN missed 22 measured heats of solution by 0.13 eV on average and up to 0.5, 32 changes of volume by 0.6 Å³ and up to 3.8, with transition metals' the worst, and 18 bindings with a vacancy by 0.07 eV and up to 0.2, and all three heats at saturation were 0.3 to 0.7 eV too high; no compound was checked."}, "notes": ["One atom of Mn took the place of one of Cu or Sn in a supercell of 66 atoms that repeats every 9.8 Å, and the atoms were relaxed in the fixed cell. Each of seven unlike sites was calculated.", "No site between the atoms was calculated. Each relaxation kept its starting symmetry, so a lower form with less would have been missed. Zero-point motion and the entropy of vibrations are left out.", "An element's sites are numbered in the order in which the structure lists them.", "The values leave out spin–orbit coupling.", "The remaining notes are on the crystal's structure and ground state.", "r²SCAN puts grey tin, the reference for Sn, about 0.1 eV per atom too far below white tin, the metal (against the real difference in Mehl et al., arXiv:2010.07168). So a metal's formation energy can be about 0.1 eV too high for each Sn atom, as our fit to measured intermetallics also finds, with a wide scatter. That changes its energy above the hull only where elemental Sn is a competing phase."], "values": {"replaces": "Cu", "site": ["Cu", "4e", 0, 0.1616, 0.25], "heat_of_solution_from_its_element_eV": -0.06, "chemical_potential_of_the_replaced_atom_for_that_heat_from_its_element_eV": 0.0, "heat_of_solution_at_saturation_eV": 0.21, "change_of_volume_Å3_per_solute_atom": 3.5, "solute_moment_μB": 3.4}, "structure": {"cell": {"a": 10.985, "b": 7.275, "c": 9.833, "beta": 98.59}, "sites": [["Cu", "4a", 0, 0, 0], ["Cu", "4e", 0, 0.1616, 0.25], ["Cu", "8f", 0.1014, 0.475, 0.2034], ["Cu", "8f", 0.1937, 0.0045, 0.8915], ["Sn", "4e", 0, 0.8012, 0.25], ["Sn", "8f", 0.1081, 0.3373, 0.4707], ["Sn", "8f", 0.2136, 0.1557, 0.143]], "relaxed_in": "r²SCAN", "starting_structure": "a measured one from the Crystallography Open Database"}, "ground_state": {"method": "r²SCAN", "program": "dft", "energy_above_hull_meV_per_atom": 19, "magnetic_order": "none"}, "notes_on_the_results": {"notes": ["Its heat of solution on Cu2 is −0.06 eV, counted from antiferromagnetic δ-Mn (space group Im-3m, lower in r²SCAN than its usual form), so dissolving it gives off heat. That is for the growth of the host that favours the solute most, with a chemical potential, counted from the element at 0 K, of 0.00 eV for Cu, in equilibrium with elemental Sn. It would be 0.03 eV on Cu1, 0.03 eV on Sn1, 0.03 eV on Cu3, 0.06 eV on Sn2, 0.09 eV on Cu4 and 0.26 eV on Sn3, in the growth that favours each. At saturation the heat on Cu2 is 0.21 eV, with chemical potentials, counted from the elements at 0 K, of −0.26 eV for Mn and 0.00 eV for Cu, in equilibrium with elemental Sn and solid MnCuSn from our own calculations. That heat depends on how stable solid MnCuSn really is, for which only a predicted structure was used. The higher that is, the less dissolves.", "Relaxing moves the nearest atoms: 6 Cu by 0.03 Å outwards on average; 5 Sn by 0.01 Å outwards on average. By the cell's stress and the host's bulk modulus, each atom of Mn would swell the crystal by 3.5 Å³, or 20% of a mean atom's volume. The Mn has a moment of 3.39 μB. A real solute's may fluctuate or be screened, which this calculation can't show, and its size and heat depend on it. The cell has a net moment of 3.22 μB, along the solute's."]}, "run_times": {"this_property": ["Choice of a supercell: 2 s on 16 vCPUs (AMD EPYC).", "r²SCAN single point, 17 runs: from 42 s (22 atoms, 405 k-points) to 19 min (66 atoms, 135 k-points, spin-polarised) on 16 vCPUs, summing to 1.9 h.", "r²SCAN relaxation in a fixed cell, 21 runs (66 atoms, 16 k-points): from 61 s (3 steps) to 5.5 min (spin-polarised, 5 steps) on 16 vCPUs (AMD EPYC), summing to 56 min.", "Together these used 46 vCPU-hours.", "Its runs, timed or not, include those on the perfect crystal, but not any shared ones behind its elements' energies and its competing phases."]}}